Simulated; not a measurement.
{"step": "HCOOH* → HCO* + OH*", "covered_by": "F*, 14 in the cell, or 12.8 a nm²", "face": "Ir(211)", "about": "Part of a network of reactions for the thermal atomic layer deposition of Ir on itself. The slab was cut from the crystal at rev-vdW-DF2's lattice (a = 3.859 Å), and is 8.5 Å thick, with its lowest 50% of atoms held. It has (111) terraces three atoms wide, between (100) steps. In rev-vdW-DF2's tests of this slab with Cl, CO and an adatom, a finer k-mesh than the energies' moved an energy of adsorption by up to 0.008 eV (0.4%), a wider cell (where the site was the same) by 0.009 eV (0.5%), and more held layers by 0.02 eV (1.2%), where the percentages are of those energies' mean size.", "method": "Plane-wave PAW DFT in our DFT code. rev-vdW-DF2 made the structures and vibrations, from starts that learned potentials proposed, and r²SCAN+rVV10, optB88-vdW and RPBE are single points on those structures. optB88-vdW is close kin to rev-vdW-DF2, so their agreement shows little. RPBE has no dispersion, so it binds large fragments too weakly, to the slab and to each other. A star marks what is adsorbed. Energies are electronic, with no zero-point energy unless they say so. PET-MAD ran with D3 dispersion. The slab is Ir72, with its lowest 36 atoms held, in a cell of 1.09 nm² by 25 Å, with a dipole correction. Its k-mesh is 2×2 shifted for structures and 3×3 shifted for energies, which are extrapolated from a Gaussian smearing of 0.2 eV. Each energy had a search for lower electronic states. rev-vdW-DF2's also tested for a magnet, and the other methods have spin only where it found one. In a bond or a structure the slab's atoms are marked (s) and the layer's (l), and z is from the slab's highest atom under the layer alone. Atoms count as bonded within 1.22 times the sum of their covalent radii plus 0.1 Å, and hollows of different stacking aren't told apart. Wavenumbers are with the slab held still, so by the reduced mass the stretch of a bond to one of its atoms is too low, by up to about half where that atom is much the lighter. The layer is held still too, so the stretch of a heavy atom's bond to one of its light atoms can be several times too low. The layer's copies are spectators, and whatever the equation names is added to them. Every structure has that same count, which stay whole on the slab but are arranged anew, and its energy is taken against the layer alone, as its own search arranged it, which needn't be the lowest way. What is added can squeeze the spectators into the rest of a small cell, which can cost more than on a wide face at this coverage. Only a metal atom that is added, bare or in a complex, may bond to spectators, and not if one of its ligands is their like. Any other bond to one counts as another species, and so as another step. Whether such a layer would form, or last at a process's temperature, isn't tested here. Each reactant and product is at its lowest found, in a cell of its own with the whole layer.", "the_layer_alone_in_rev-vdW-DF2": {"copies_by_their_bonds": {"F to 2 Ir": 8, "F to 1 Ir": 6}}, "search": "The learned potential PET-MAD began 18 scans and 40 guesses with the bonds half made, tried tops in 64 further arrangements of the spectators, and refined the lowest. DFT tried 2 of its lowest paths, and a lower one may exist. Moves between sites, of the spectators too, are taken to be faster than the step.", "known_errors": ["Against 15 barriers of small molecules on Ru, Rh, Ir and NiAl, derived from measurements (three are those of functionals that match molecular beams, one of them RPBE), the mean absolute error was 0.41 eV (46% of the mean size) in rev-vdW-DF2, 0.50 (55%) in r²SCAN+rVV10, 0.35 (39%) in optB88-vdW and 0.16 (18%) in RPBE. On average rev-vdW-DF2 put the 7 from the gas 0.56 eV (77%) too low, the 5 splittings on the surface 0.29 eV (31%) too low and the 3 recombinations 0.28 eV (22%) too high. In rev-vdW-DF2, 29 differences between them of over 0.2 eV (0.87 on average) were 58% off, and 86% had the right sign. So rev-vdW-DF2 missed our pass mark (0.2 eV and 25%, with differences under 50% off and 85% right in sign). RPBE met it. Trends between faces are barely tested. No measured case had a halogen, a precursor or a large ligand, or was on Mo or a silicide.", "That check is of clean faces. Among spectators only two values were checked, water's binding among O on Ru and CO's barrier to burning among O on Rh (with 0.44 of a layer, against the measured 0.5), and the mean absolute error was 0.18 eV (20% of the mean size) in rev-vdW-DF2, 0.33 (37%) in r²SCAN+rVV10, 0.18 (21%) in optB88-vdW and 0.27 (30%) in RPBE. These are too few for a pass.", "A lower arrangement may exist. A fragment that is no step's reactant has seldom had such a start.", "Of 161 random states and tops on covered faces, a search twice as long from another seed found one lower by over 0.1 eV for 29 (18%), by 1.12 eV at most, and only a higher one for 25. It found one for 1 of the 2 that had none.", "In 14 random cases with no spin in the narrower cells, VASP's r²SCAN+rVV10 gave the saddles' heights over their two ends within 0.008 eV of this program's on average (1.0% of their mean size), and 0.04 eV at worst."], "outcome": "The top is a saddle that was converged on DFT's forces, with a negative curvature along its mode. DFT relaxations from its two sides gave the structures before and after it. Those could stop at 0.05 eV/Å, so either may be a shelf and no true minimum.", "top_above_the_reactants_eV": {"covered": {"rev-vdW-DF2": 1.81, "r²SCAN+rVV10": 1.49, "optB88-vdW": 1.89, "RPBE": 2.61, "range": "1.12 eV, 57% of their mean size (0.40 eV without RPBE)"}, "clean": {"rev-vdW-DF2": 0.48, "r²SCAN+rVV10": 0.46, "optB88-vdW": 0.47, "RPBE": 0.7}}, "top_above_the_free_molecule_eV": {"covered": {"rev-vdW-DF2": 0.66, "r²SCAN+rVV10": 0.13, "optB88-vdW": 0.7, "RPBE": 2.39, "range": "2.26 eV, 233% of their mean size (0.57 eV without RPBE)", "signs": "agree"}, "clean": {"rev-vdW-DF2": -0.63, "r²SCAN+rVV10": -0.89, "optB88-vdW": -0.65, "RPBE": 0.23}}, "top_above_the_products_eV": {"covered": {"rev-vdW-DF2": 0.82, "r²SCAN+rVV10": 0.97, "optB88-vdW": 0.83, "RPBE": 0.79, "range": "0.18 eV, 21% of their mean size (0.15 eV without RPBE)"}, "clean": {"rev-vdW-DF2": 1.37, "r²SCAN+rVV10": 1.49, "optB88-vdW": 1.36, "RPBE": 1.48}}, "reaction_energy_eV": {"covered": {"rev-vdW-DF2": 0.99, "r²SCAN+rVV10": 0.52, "optB88-vdW": 1.05, "RPBE": 1.82, "range": "1.30 eV, 119% of their mean size (0.53 eV without RPBE)", "signs": "agree"}, "clean": {"rev-vdW-DF2": -0.89, "r²SCAN+rVV10": -1.03, "optB88-vdW": -0.88, "RPBE": -0.78}}, "rise_of_the_top_from_the_clean_face_eV": {"rev-vdW-DF2": 1.29, "r²SCAN+rVV10": 1.01, "optB88-vdW": 1.35, "RPBE": 2.16, "range": "1.15 eV, 79% of their mean size (0.34 eV without RPBE)", "signs": "agree"}, "rates": {"about": "By transition-state theory, at kT/h over the highest in free energy of the top and the two sides, with no tunnelling, diffusion or count of equivalent paths. Where two fragments meet, a constant is per site, and is to be multiplied by both coverages. The adsorbate's atoms vibrate harmonically on a rigid slab, with imaginary modes and those under 50 cm⁻¹ raised to that, which understates the entropy of what is loosely bound. They leave out the layer's own vibrations and the entropy of its arrangements.", "°C": [200, 300, 400], "forward": {"rev-vdW-DF2_zero_point_change_to_the_top_eV": -0.06, "rev-vdW-DF2_prefactor_over_the_top_at_300_°C_per_s": "5.6e+11", "log10_rate_constant_per_s": {"rev-vdW-DF2": [-6.9, -3.6, -1.3], "r²SCAN+rVV10": [-3.5, -0.8, 1.1], "optB88-vdW": [-7.8, -4.3, -1.9], "RPBE": [-15.5, -10.7, -7.3], "range": [12.0, 9.9, 8.4], "range_without_RPBE": [4.3, 3.5, 3.0]}}, "backward": {"rev-vdW-DF2_zero_point_change_to_the_top_eV": 0.0, "rev-vdW-DF2_prefactor_over_the_top_at_300_°C_per_s": "5.6e+12", "log10_rate_constant_per_s": {"rev-vdW-DF2": [4.0, 5.5, 6.6], "r²SCAN+rVV10": [2.4, 4.2, 5.5], "optB88-vdW": [3.8, 5.4, 6.5], "RPBE": [4.2, 5.8, 6.8], "range": [1.8, 1.6, 1.3], "range_without_RPBE": [1.6, 1.3, 1.1]}}, "from_the_gas": {"about": "Of an ideal gas that is trapped at every collision, and then either leaves or takes this step, on 15 sites a nm². It assumes a free way to where the path begins, which may be a ready hole in the layer, so the real chance may be orders of magnitude lower.", "collisions_per_site_and_s_at_10_Pa": [12000.0, 11000.0, 10000.0], "log10_chance_per_collision_if_the_way_in_is_free": {"rev-vdW-DF2": [-12.5, -11.2, -10.3], "r²SCAN+rVV10": [-6.9, -6.6, -6.3], "optB88-vdW": [-13.1, -11.7, -10.7], "RPBE": [-31.0, -26.5, -23.3], "range": [24.1, 19.9, 17.0], "range_without_RPBE": [6.2, 5.1, 4.4]}}}, "in_rev-vdW-DF2": {"apart": {"HCOOH*": "O to 1 Ir", "HCO*": "C to 1 Ir; O to 1 Ir", "OH*": "O to 2 Ir"}, "along_the_path": {"before": {"eV_against_the_top_on_the_structures_mesh": -0.15, "parting_C2–O4_Å": 1.48, "bonded": "O to 1 Ir (×2); C to 1 Ir"}, "top": {"eV_against_the_top_on_the_structures_mesh": 0.0, "parting_C2–O4_Å": 1.87, "bonded": "O to 1 Ir (×2); C to 1 Ir"}, "after": {"eV_against_the_top_on_the_structures_mesh": -0.17, "parting_C2–O4_Å": 2.44, "bonded": "O to 1 Ir (×2); C to 1 Ir"}}, "at_the_top": {"bonds_to_the_slab_Å": {"O1–Ir(s)": [2.08], "C2–Ir(s)": [2.05], "O4–Ir(s)": [2.02]}, "own_bonds_Å": {"O1–C2": 1.26, "C2–H3": 1.1, "O4–H5": 0.99}, "bader_charge_e": -0.24, "bader_charges_e": {"O1": -0.97, "C2": 0.85, "H3": 0.16, "O4": -0.89, "H5": 0.61}, "work_function_eV": {"the_layer_alone": 7.7, "with_it": 7.14}, "wavenumbers_cm-1": "293i 207 245 294 407 459 476 589 667 938 953 1142 1358 2991 3348", "to_the_nearest_spectators_Å": ["H5–F(l) 1.87", "O4–F(l) 2.59", "C2–F(l) 2.66"], "structure_Å": "O1 0.00 0.00 1.20; C2 1.22 0.11 1.51; H3 1.55 0.19 2.55; O4 1.85 -1.61 1.12; H5 2.64 -2.03 1.56; Ir(s) 0.07 0.41 -0.84; Ir(s) 2.37 1.11 0.13; Ir(s) 2.24 -1.32 -0.84; F(l) 3.93 -3.29 1.08; F(l) -0.48 -2.52 0.46; F(l) 3.85 0.50 1.52"}}, "run_times": ["a search for a fragment's layers with the learned potential PET-MAD (98 atoms): 3,313 s on 16 vCPUs (AMD EPYC).", "anneals by molecular dynamics, and relaxations with a learned potential, and not DFT (86 atoms): 99 s on one shared H100.", "relaxations with a learned potential, and not DFT (86 atoms): 2 s on one shared H100.", "rev-vdW-DF2 relaxation of a slab in our DFT code, 5 runs (86 atoms): 66 to 117 s each on 16 vCPUs (AMD EPYC).", "rev-vdW-DF2 single point on a slab in our DFT code, with a search for lower electronic states, 3 runs (86 to 91 atoms): 36 to 515 s each on 16 vCPUs (AMD EPYC).", "a search for a fragment's poses with the learned potential PET-MAD (77 atoms): 428 s on 16 vCPUs (AMD EPYC).", "a search for a step's saddles with the learned potential PET-MAD, 2 runs (77 to 91 atoms): 524 to 2,136 s each on 16 vCPUs (AMD EPYC).", "a search for a fragment's poses among spectators with the learned potential PET-MAD (91 atoms): 489 s on 16 vCPUs (AMD EPYC).", "rev-vdW-DF2 search for a saddle and its ends in our DFT code, with the learned potential PET-MAD choosing the steps (91 atoms): 805 s on 16 vCPUs (AMD EPYC).", "r²SCAN+rVV10 single point on a slab in our DFT code, with a search for lower electronic states, 2 runs (86 to 91 atoms): 187 to 302 s each on 16 vCPUs (AMD EPYC, Intel Xeon).", "optB88-vdW single point on a slab in our DFT code, with a search for lower electronic states, 2 runs (86 to 91 atoms): 60 to 132 s each on 16 vCPUs (AMD EPYC, Intel Xeon).", "RPBE single point on a slab in our DFT code, with a search for lower electronic states, 2 runs (86 to 91 atoms): 53 to 87 s each on 16 vCPUs (AMD EPYC, Intel Xeon).", "rev-vdW-DF2 force constants of an adsorbate by finite differences in our DFT code (91 atoms): 499 s on 16 vCPUs (AMD EPYC)."]}